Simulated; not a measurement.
{"fragment": "NiCp(NO)", "formula": "NiC5H5NO", "covered_by": "N(CH3)2*, 3 in the cell, or 2.6 a nm²", "abbreviations": {"Cp": "cyclopentadienyl, C5H5"}, "face": "NiSi₂(111)", "about": "Part of a network of reactions for the thermal atomic layer deposition of NiSi2 on itself. The slab was cut from the crystal at rev-vdW-DF2's lattice (a = 5.437 Å), and is 10.9 Å thick, with its lowest 50% of atoms held and Si outermost. In rev-vdW-DF2 it had the lowest surface energy of 18 endings of 9 low-index faces that aren't polar, each in its smallest cell, at chemical potentials midway between those of the film's equilibria with its two neighbouring solids. In rev-vdW-DF2's tests of this slab with Cl, CO and an adatom, a finer k-mesh than the energies' moved an energy of adsorption by up to 0.02 eV (2.5%), a wider cell (where the site was the same) by 0.009 eV (1.1%), and more held layers by 0.01 eV (1.2%), where the percentages are of those energies' mean size.", "method": "Plane-wave PAW DFT in our DFT code. rev-vdW-DF2 made the structures and vibrations, from starts that learned potentials proposed, and r²SCAN+rVV10, optB88-vdW and RPBE are single points on those structures. optB88-vdW is close kin to rev-vdW-DF2, so their agreement shows little. RPBE has no dispersion, so it binds large fragments too weakly, to the slab and to each other. A star marks what is adsorbed. Energies are electronic, with no zero-point energy unless they say so. PET-MAD ran with D3 dispersion. The slab is Ni36Si72, with its lowest 54 atoms held, in a cell of 1.15 nm² by 30 Å, with a dipole correction. Its k-mesh is 2×2 shifted for structures and 3×3 shifted for energies, which are extrapolated from a Gaussian smearing of 0.2 eV. Each energy had a search for lower electronic states. rev-vdW-DF2's also tested for a magnet, and the other methods have spin only where it found one. In a bond or a structure the slab's atoms are marked (s) and the layer's (l), and z is from the slab's highest atom under the layer alone. Atoms count as bonded within 1.22 times the sum of their covalent radii plus 0.1 Å, and hollows of different stacking aren't told apart. Wavenumbers are with the slab held still, so by the reduced mass the stretch of a bond to one of its atoms is too low, by up to about half where that atom is much the lighter. The layer is held still too, so the stretch of a heavy atom's bond to one of its light atoms can be several times too low. The layer's copies are spectators, and whatever the equation names is added to them. Every structure has that same count, which stay whole on the slab but are arranged anew, and its energy is taken against the layer alone, as its own search arranged it, which needn't be the lowest way. What is added can squeeze the spectators into the rest of a small cell, which can cost more than on a wide face at this coverage. Only a metal atom that is added, bare or in a complex, may bond to spectators, and not if one of its ligands is their like. Any other bond to one counts as another species, and so as another step. Whether such a layer would form, or last at a process's temperature, isn't tested here.", "the_layer_alone_in_rev-vdW-DF2": {"copies_by_their_bonds": {"N to 1 Si": 3}}, "known_errors": ["Against 9 binding energies of H, O and small molecules on Ru, Rh and Ir, derived from measurements, the mean absolute error was 0.33 eV (29% of the mean size) in rev-vdW-DF2, 0.49 (43%) in r²SCAN+rVV10, 0.33 (29%) in optB88-vdW and 0.29 (25%) in RPBE. In rev-vdW-DF2, all of them were too strong. RPBE's error is mostly that of NH₃ and two alkanes, which it binds too weakly or not at all. In rev-vdW-DF2, 7 differences between them of over 0.2 eV (0.61 on average) were 25% off, and 100% had the right sign. So rev-vdW-DF2 missed our pass mark (0.2 eV and 25%, with differences under 50% off and 85% right in sign). Trends between faces are barely tested. No measured case had a halogen, a precursor or a large ligand, or was on Mo or a compound.", "In all 26 whole reactions that were checked against tabulated enthalpies (of metal halides, carbonyls and RuO₄), all four methods put the way from the gaseous precursor to the film too far uphill, by a mean 1.6 to 1.9 eV a molecule (47% to 57% of the mean size). Their spread doesn't show this error, and how it's shared among the steps is unknown.", "That check is of clean faces. Among spectators only two values were checked, water's binding among O on Ru and CO's barrier to burning among O on Rh (with 0.44 of a layer, against the measured 0.5), and the mean absolute error was 0.18 eV (20% of the mean size) in rev-vdW-DF2, 0.33 (37%) in r²SCAN+rVV10, 0.18 (21%) in optB88-vdW and 0.27 (30%) in RPBE. These are too few for a pass.", "A lower arrangement may exist. A fragment that is no step's reactant has seldom had such a start.", "Of 161 random states and tops on covered faces, a search twice as long from another seed found one lower by over 0.1 eV for 29 (18%), by 1.12 eV at most, and only a higher one for 25. It found one for 1 of the 2 that had none.", "In 14 random cases with no spin in the narrower cells, VASP's r²SCAN+rVV10 gave the saddles' heights over their two ends within 0.008 eV of this program's on average (1.0% of their mean size), and 0.04 eV at worst."], "search": "The learned potential PET-MAD relaxed 56 starts, and then 32 changes to the lowest. The starts brought the free molecule down onto the layer or into a hole in it, or took its poses from the clean face, so a lower form may lie behind a barrier. Another learned potential relaxed the lowest again. DFT relaxed 6 of the proposed structures.", "reaction": "NiCp(NO)(g) → NiCp(NO)*", "its_energy_eV": {"covered": {"rev-vdW-DF2": -1.23, "r²SCAN+rVV10": -1.5, "optB88-vdW": -1.48, "RPBE": 0.64, "range": "2.14 eV, 176% of their mean size (0.27 eV without RPBE)", "signs": "differ, but only by RPBE's"}, "clean": {"rev-vdW-DF2": -1.54, "r²SCAN+rVV10": -1.83, "optB88-vdW": -1.71, "RPBE": -0.19}}, "rise_from_the_clean_face_eV": {"rev-vdW-DF2": 0.32, "r²SCAN+rVV10": 0.34, "optB88-vdW": 0.23, "RPBE": 0.84, "range": "0.61 eV, 141% of their mean size (0.11 eV without RPBE)", "signs": "agree"}, "entrance": "PET-MAD pressed the molecule through the layer onto the slab and lifted it off in several ways, and DFT relaxed only the highest point of the lowest one or two, with the height of its centre held and springs that keep its bonds from stretching far, which can raise it. A point whose layer then moved by over 0.8 Å is passed over, so the easiest way in may be lower. It lay 5.1 Å from the slab, and at -0.22 eV against the free molecule in rev-vdW-DF2. So no clear barrier over the gas was seen, but the potential may hide one further in. The layer moved by up to 0.3 Å in that relaxation, so a point further in may lie higher.", "in_rev-vdW-DF2": {"bonded": "Ni to 1 Si; N to 1 Ni and 1 Si; O to 1 Si", "bonded_on_the_clean_face": "Ni to 1 Si; N to 1 Ni and 1 Si; O to 1 Si", "bonds_to_the_slab_Å": {"Ni1–Si(s)": [2.23], "N12–Si(s)": [1.83], "N12–Ni(s)": [2.01], "O13–Si(s)": [1.74]}, "own_bonds_Å": {"Ni1–C2": 2.08, "Ni1–C4": 2.1, "C2–C4": 1.44, "Ni1–C6": 2.17, "C4–C6": 1.42, "Ni1–C8": 2.17, "C6–C8": 1.44, "Ni1–C10": 2.17, "C2–C10": 1.42, "C8–C10": 1.42, "Ni1–N12": 1.86, "N12–O13": 1.51}, "bader_charge_e": -1.77, "bader_charges_e": {"Ni1": 0.4, "C2": -0.12, "C4": -0.11, "C6": -0.1, "C8": -0.1, "C10": -0.09, "N12": -0.92, "O13": -0.96}, "work_function_eV": {"the_layer_alone": 3.94, "with_it": 4.07}, "to_the_nearest_spectators_Å": ["H3–H(l) 2.22", "O13–H(l) 2.39", "H7–H(l) 2.73"], "structure_Å": "Ni1 0.00 0.00 1.83; C2 -1.03 -0.97 3.36; H3 -1.42 -1.98 3.28; C4 -1.75 0.22 2.97; H5 -2.74 0.23 2.52; C6 -0.94 1.34 3.26; H7 -1.18 2.38 3.07; C8 0.29 0.84 3.81; H9 1.16 1.45 4.08; C10 0.22 -0.58 3.91; H11 1.00 -1.23 4.28; N12 1.46 0.65 0.89; O13 2.76 0.01 1.31; Si(s) -0.56 -1.02 -0.07; Ni(s) 1.36 0.09 -1.04; Si(s) 1.44 2.26 0.00; Si(s) 3.31 -0.89 -0.08; H(l) -0.57 -3.61 2.03; H(l) 3.53 1.65 2.86; H(l) 0.77 3.96 2.00"}, "run_times": ["a search for a fragment's layers with the learned potential PET-MAD (189 atoms): 6,676 s on 16 vCPUs (AMD EPYC).", "anneals by molecular dynamics, and relaxations with a learned potential, and not DFT (135 atoms): 94 s on one shared H100.", "relaxations with a learned potential, and not DFT, 2 runs (135 to 148 atoms): 1 to 2 s each on one shared H100.", "rev-vdW-DF2 relaxation of a slab in our DFT code, 10 runs (135 to 148 atoms): 136 to 904 s each on 16 vCPUs (AMD EPYC, Intel Xeon).", "rev-vdW-DF2 single point on a slab in our DFT code, with a search for lower electronic states, 7 runs (135 to 148 atoms): 29 to 1,149 s each on 16 vCPUs (AMD EPYC, Intel Xeon).", "a search for a fragment's poses with the learned potential PET-MAD (121 atoms): 2,072 s on 16 vCPUs (Intel Xeon).", "a search for a fragment's poses among spectators with the learned potential PET-MAD (148 atoms): 1,791 s on 16 vCPUs (Intel Xeon).", "r²SCAN+rVV10 single point on a slab in our DFT code, with a search for lower electronic states, 4 runs (135 to 148 atoms): 184 to 585 s each on 16 vCPUs (AMD EPYC, Intel Xeon).", "optB88-vdW single point on a slab in our DFT code, with a search for lower electronic states, 4 runs (135 to 148 atoms): 73 to 252 s each on 16 vCPUs (AMD EPYC, Intel Xeon).", "RPBE single point on a slab in our DFT code, with a search for lower electronic states, 4 runs (135 to 148 atoms): 57 to 140 s each on 16 vCPUs (AMD EPYC, Intel Xeon).", "rev-vdW-DF2 force constants of an adsorbate by finite differences in our DFT code, 3 runs (148 atoms): 462 to 688 s each on 16 vCPUs (AMD EPYC).", "rev-vdW-DF2 relaxation with a molecule's height held in our DFT code, with the learned potential PET-MAD choosing the steps, 2 runs (148 atoms): 516 to 522 s each on 16 vCPUs (Intel Xeon)."]}